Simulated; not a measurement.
{"formula": "Mo5Si3", "space_group": "I4/mcm", "property": "a calculation that gave no result", "of": {"calculation": "a search for hops in a learned potential", "settings": {"ion": "Mo", "by": "vacancy"}}, "method": {"name": "a search for hops in a learned potential, for the crystal as relaxed in r²SCAN", "program": "UPET 0.3.1, and the DFT code"}, "structure": {"cell": {"a": 9.64, "c": 4.895}, "sites": [["Mo", "4b", 0, 0.5, 0.25], ["Mo", "16k", 0.0768, 0.2239, 0], ["Si", "4a", 0, 0, 0.25], ["Si", "8h", 0.1672, 0.6672, 0]], "relaxed_in": "r²SCAN", "starting_structure": "a measured one from the Crystallography Open Database"}, "ground_state": {"method": "r²SCAN", "program": "dft", "energy_above_hull_meV_per_atom": 0, "magnetic_order": "none"}, "notes_on_the_results": {"notes": ["No barrier is given for Mo by vacancies in all three directions, since the lowest path that was found between Mo's own sites needs a hop of 3.16 Å, while Si's lie 2.53 Å from them, so that a cycle of jumps through those, which isn't tried, may be lower. So DFT had no sound path to calculate. The search ran in the learned potential PET-MAD, in a supercell of 48 atoms that repeats every 9.6 Å, with the crystal's lattice held. The vacancy and its saddles were then relaxed again in a cell of 288 atoms (16.9 Å), whose energies are given. The vacancy is lowest at Mo1. It is 0.51 eV higher at Mo2. Energies are counted from the vacancy's lowest form. The vacancy's lowest hops are one from Mo1 to Mo1, of 2.45 Å along c, with its saddle at 1.97 eV; one from Mo2 to Mo2, of 2.72 Å along ⟨110⟩, at 2.36 eV; one from Mo2 to Mo2, of 2.86 Å in the ac plane, at 3.28 eV; one from Mo1 to Mo2, of 3.02 Å, at 3.33 eV; one from Mo2 to Mo2, of 3.16 Å, at 4.10 eV. Of 8 candidate hops, 5 were followed to a saddle. As the potential relaxes them, without DFT, the hops that it followed to a saddle cross the crystal in all three directions at 4.10 eV, which fails a check and may be far off. That figure doesn't count as a value. Every barrier, place, length and energy here, but the perfect crystal's, comes from structures that the learned potential relaxed and DFT didn't. In the supercell the potential has 2.09 eV for the saddle that limits its own easiest path, and on the same structures, with no atom moved, a second potential, PET-OMat, has 1.97 eV."]}, "run_times": {"this_calculation": ["The learned potential PET-MAD, relaxations and nudged elastic bands for a vacancy's hops (47 atoms, at least 5 paths, minima and saddles relaxed again with 287 atoms): 3.0 min on 16 vCPUs (Intel Xeon)."]}}